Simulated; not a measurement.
{"formula": "Ca2N", "space_group": "R-3m", "property": "the elastic constants, and the bulk, shear and Young's moduli, in a hybrid", "method": {"name": "small strains in a hybrid, starting from the crystal as relaxed in r²SCAN0", "program": "dft", "run_in": "r²SCAN0", "as_run": ["The DFT code strained the relaxed crystal in r²SCAN0. Its stresses are corrected for a coarse k-mesh by runs of r²SCAN. r²SCAN has next to no gap there, so a second coarse mesh checks that correction. With unscreened exchange a metal's shear constants may be further off."], "by_quantity": ["bulk modulus: r²SCAN0, Hill's mean"], "in_general": "The crystal is strained slightly along each independent direction, in the hybrid that relaxed it and its own magnetic order. Each cell's atoms are relaxed on a coarse k-mesh, and r²SCAN's change of stress on a fine one corrects for that, except in a magnetic or correlated insulator, or where a strain nearly closes r²SCAN's gap. The moduli are Hill's means at 0 K. The DFT code relaxes the crystal and each strained cell's atoms, and gives the stresses. Our own scripts combine them and fit the constants.", "caveats": ["Those differ slightly, which adds to the error of any difference between the runs, and can by itself fail a check."]}, "notes": ["The DFT code strained the relaxed crystal in r²SCAN0. Its stresses are corrected for a coarse k-mesh by runs of r²SCAN. r²SCAN has next to no gap there, so a second coarse mesh checks that correction. With unscreened exchange a metal's shear constants may be further off."], "caution": "Some of these results are doubtful; see the notes after them.", "values": {"bulk_modulus_in_GPa": 37, "shear_modulus_in_GPa": 16, "Young's_modulus_in_GPa": 42}, "structure": {"cell": {"a": 3.593, "c": 19.386}, "sites": [["Ca", "6c", 0, 0, 0.2696], ["N", "3a", 0, 0, 0]], "relaxed_in": "r²SCAN0", "starting_structure": "a measured one from the Crystallography Open Database"}, "notes_on_the_results": {"notes": ["Elastic constants in GPa (atoms relaxed under strains of about 2%, x along a and y in the plane of a and b): C₁₁ = 111, C₁₂ = 31.1, C₁₃ = 4.7, C₃₃ = 59.0, C₄₄ = 3.0, C₁₄ = −1.2.", "A polycrystal, by Hill's mean: bulk modulus 37.4 GPa, shear modulus 15.9 GPa, Young's modulus 41.8 GPa, Poisson's ratio 0.31. The crystal is so anisotropic that the mean is only a rough guide, since Reuss's and Voigt's bounds put the shear modulus between 6.6 and 25.2 GPa.", "With 500 k-points on the coarse mesh in place of 432, the bulk and shear moduli are 37.4 and 16.1 GPa, and single strains' stiffnesses move by up to 3%.", "Held at r²SCAN0's lattice and not its own, and with its atoms relaxed, r²SCAN gives a bulk modulus of 35.8 GPa and a shear modulus of 15.6 GPa."], "on_the_method": {"caveats": ["With 500 k-points on the coarse mesh in place of 432, the bulk and shear moduli are 37.4 and 16.1 GPa, and single strains' stiffnesses move by up to 3%."]}}, "run_times": {"this_calculation": ["r²SCAN relaxation in a fixed cell for the elastic constants, 5 runs (3 atoms, 21×21×21 k-mesh): from 29 s (4 steps) to 1.7 min (5 steps) on 16 vCPUs, summing to 5.4 min.", "r²SCAN0 relaxation in a fixed cell for the elastic constants, 4 runs (3 atoms, 432 k-points): from 67 s (1 step) to 2.6 min (3 steps) on 16 vCPUs, summing to 7.7 min.", "r²SCAN single point for the elastic constants, 8 runs (3 atoms): from 4 s (432 k-points) to 5 s (500 k-points) on 4 vCPUs (AMD EPYC), summing to 39 s.", "r²SCAN single point for the elastic constants, 4 runs (3 atoms, 21×21×21 k-mesh): 13 to 19 s each on 16 vCPUs (AMD EPYC), summing to 63 s.", "r²SCAN0 single point for the elastic constants, 4 runs (3 atoms, 500 k-points): 39 to 78 s each on 16 vCPUs, summing to 3.8 min.", "Together these used 4.8 vCPU-hours."]}}